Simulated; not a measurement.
{"property": "adsorption energy", "adsorbate": "IMe", "adsorbate_name": "1,3-dimethylimidazol-2-ylidene", "adsorbate_formula": "C5H8N2", "surface": "bare Mo(110)", "series": ["Adsorption of IMe on the close-packed faces of bare metals, changing the metal", "Adsorption of IMe on the metals, nitrides and oxides that meet in selective deposition, changing the surface"], "definition": "The energy of the slab with one adsorbate, less those of the relaxed clean slab and the free adsorbate, so that a negative one means binding. It has no zero-point, thermal or spin–orbit term.", "method": "Plane-wave PAW DFT, with a dipole correction and Gaussian smearing of 0.2 eV, extrapolated to none. r²SCAN+rVV10 relaxed the slabs at a cutoff of 570 eV with a Γ-centred 3×3 mesh. rev-vdW-DF2 and vdW-DF2 each relaxed the lowest structure and its references again, with no search of its own (so a looser form may be lower in it) and with the slab scaled to its own lattice, at 510 eV (570 for vdW-DF2). The free adsorbate is in a box, at Γ with 0.01 eV of smearing, relaxed from a conformer that the learned potential OrbMol chose. The DFT code's cutoffs are the middle of a smooth edge, and its single points have its search for lower electronic states. The slab's runs have no spin.", "slab": "The slab was cut from the bulk crystal, with 4 atomic layers. The lowest 2 are held at the bulk's places. Its cell has 64 Mo, and one adsorbate on one side, which is 0.89 per nm².", "search": "The learned potential PET-MAD with D3 and another learned potential proposed poses from 240 starts and 48 further moves. DFT took a few steps in 8 trials, and went on to relax 1. The search was for the whole molecule, and didn't look for its reactions, whose products may lie much lower. Starts were put in contact, so a barrier may lie between the gas and a structure here.", "known_errors": "Against 16 measured energies of NH₃ and small organic molecules on Cu, Ag, Au and Pt, r²SCAN+rVV10 failed our check. It missed them by 0.22 eV on average (31% of their mean), always binding too strongly, and changes between like cases by 0.22 eV (42%). The other methods' errors in the energies were 11% in rev-vdW-DF2, 34% in vdW-DF2 and 55% in RPBE (4 cases). Against the RPA on its own structures, on Cu, Ru, Mo and TiN, r²SCAN+rVV10 bound molecules more strongly by 0.42 eV on average (44%, in 38 cases), and atoms and radicals by 0.45 eV (12%, in 17). rev-vdW-DF2 did so by 21% and 13%. In 70 random cases, two searches that were at least as thorough as this one differed by over 0.05 eV in five (by up to 1.2 eV, or about 50%), and in a sixth only one of them found a minimum with the molecule whole. So a lower structure is missed in a few per cent or more. In 25 cases, 1.3 to 2 times the area moved the energy by 0.02 eV on average (1%), and 0.19 at most. On ten metallic faces two more held layers moved CO's and O's energies by 0.06 eV on average (2%), and by 0.13 at most.", "adsorption_energy_eV": {"r²SCAN+rVV10": -3.68, "rev-vdW-DF2": -3.4, "vdW-DF2": -1.87}, "agreement": "The 3 functionals agree on the sign. They span 1.81 eV, or 49% of r²SCAN+rVV10's value.", "log10_of_the_desorption_rate_per_s": {"about": "Only an estimate, which takes the binding energy for the barrier. Its prefactor of 1e16 per second is assumed, and could be off by two or three powers of ten. Each 0.1 eV of error in the energy is about another, and r²SCAN+rVV10 mostly binds too strongly, so the true rate is probably higher, and may lie outside the range. A reaction may come first.", "150 °C": {"r²SCAN+rVV10": -28, "range_over_the_functionals": [-28, -6]}, "300 °C": {"r²SCAN+rVV10": -16, "range_over_the_functionals": [-16, 0]}}, "in_r²SCAN+rVV10": {"geometry": {"about": "A bond here is a distance within 0.4 Å of the sum of two covalent radii, or 0.3 Å with H.", "binding": "1 of its C is bonded to 3 Mo of the surface; 2 of its N are each bonded to 1 Mo of the surface; 2 of its C are each bonded to 1 Mo of the surface.", "bonds_to_the_surface": {"adsorbate C (which had bonds to 2 N) to surface Mo": {"ang": [2.12, 2.44, 2.44], "bond_index_ICOBI": [0.69, 0.26, 0.26]}, "adsorbate N (which had bonds to 3 C) to surface Mo": {"ang": [2.11, 2.11], "bond_index_ICOBI": [0.39, 0.39]}, "adsorbate C (which had bonds to 1 C, 1 H and 1 N) to surface Mo": {"ang": [2.37, 2.37], "bond_index_ICOBI": [0.36, 0.36]}}, "height_of_its_lowest_C_over_the_outermost_Mo_ang": 1.64, "its_most_changed_bonds_free_and_adsorbed_ang": {"C–C": [[1.354, 1.455]], "C–N": [[1.364, 1.463], [1.364, 1.463], [1.383, 1.451], [1.383, 1.451]]}, "largest_move_in_the_slab_but_for_H_ang": {"Mo": 0.15}, "shortest_distance_to_its_periodic_images_ang": 5.96}, "parts_of_the_energy_eV": {"straining_the_slab": 0.28, "straining_the_adsorbate": 3.53, "between_its_periodic_images_without_the_slab": 0.02, "joining_the_two_in_those_shapes": -7.51}, "rVV10's_term_within_the_whole_eV": -0.73, "bader_charges_e": {"net_on_the_adsorbate's_atoms": -1.11, "at_its_closest_bonds_before_and_after": {"adsorbate N (which had bonds to 3 C)": [-1.31, -1.15], "adsorbate C (which had bonds to 1 C, 1 H and 1 N)": [0.38, 0.06], "adsorbate C (which had bonds to 2 N)": [0.79, 0.06], "surface Mo": [-0.07, 0.31]}}, "dipole_of_the_free_adsorbate_debye": 2.51, "work_function_clean_and_covered_eV": [4.74, 3.51], "d_band_centre_of_the_clean_site_from_the_fermi_level_eV": {"Mo": -0.22}, "structure": {"about": "In Å, from the slab's nearest atom, with z along the outward normal.", "cell_ang": [[10.891, 0.0, 0.0], [-3.63, 10.268, 0.0], [0.0, 0.0, 28.0]], "adsorbate": ["C -2.63 -2.51 3.15", "N -1.72 -2.14 2.06", "C -0.34 -2.58 2.11", "C 0.50 -1.39 2.11", "N -0.38 -0.24 2.06", "C -0.33 0.74 3.15", "C -1.68 -0.75 1.60", "H -2.69 -3.60 3.20", "H -2.26 -2.11 4.10", "H -3.61 -2.10 2.92", "H -0.14 -3.44 2.73", "H 1.38 -1.29 2.73", "H -0.59 0.26 4.10", "H 0.67 1.16 3.19", "H -1.05 1.53 2.92"], "nearest_atoms_of_the_slab": ["Mo 0.00 0.00 0.00", "Mo -1.83 -2.58 0.00", "Mo -2.85 0.08 0.04", "Mo 0.90 -2.57 0.09", "Mo -0.94 2.60 -0.07", "Mo -4.59 -2.56 -0.07", "Mo 2.73 0.01 -0.08", "Mo -0.92 -5.16 -0.08", "Mo 1.79 2.59 -0.06", "Mo -3.67 -5.13 -0.06", "Mo 3.61 -2.55 -0.05", "Mo 1.79 -5.13 -0.05", "Mo -0.93 -1.28 -2.19"]}}, "as_the_other_functionals_relaxed_it": {"rev-vdW-DF2": {"lattice_longer_by_percent": 0.1, "bond_from_its_C_to_Mo_ang": 2.12}, "vdW-DF2": {"lattice_longer_by_percent": 2.7, "bond_from_its_C_to_Mo_ang": 2.18}}, "orbital_levels_from_the_vacuum_eV": {"about": "An empty level within 1.2 eV of the vacuum is left out.", "r²SCAN+rVV10": {"free_adsorbate": {"highest_filled": -5.04}}}, "runs_below": "They are those on the slab with its adsorbate, and any that ran out of memory. The references' had like inputs, and are left out with their warnings. The first steps were stopped after six on purpose, which the DFT code can call a failure.", "run_times": ["relaxations with a learned potential, and not DFT (79 atoms): 17 s on one shared H100.", "search for poses with the learned potential PET-MAD-S 1.6.0 and D3 (79 atoms): 685 s on 16 vCPUs (AMD EPYC).", "r²SCAN+rVV10 first steps from several poses in the DFT code, 2 runs (79 atoms): 2,049 to 2,107 s each on 8 vCPUs (AMD EPYC).", "run in the DFT code that needed more memory, 2 runs: 310 to 716 s each on 8 vCPUs (AMD EPYC).", "r²SCAN+rVV10 single point (79 atoms): 471 s on 16 vCPUs (AMD EPYC).", "rev-vdW-DF2 relaxation (79 atoms): 347 s on 8 vCPUs (AMD EPYC).", "rev-vdW-DF2 single point (79 atoms): 105 s on 8 vCPUs (AMD EPYC).", "vdW-DF2 relaxation (79 atoms): 577 s on 8 vCPUs (AMD EPYC).", "vdW-DF2 single point (79 atoms): 76 s on 16 vCPUs (AMD EPYC)."]}